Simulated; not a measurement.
{"formula": "Ba3YTe4", "space_group": "Cmmm", "property": "plasma frequency and Fermi velocity", "method": {"name": "r²SCAN+rVV10", "program": "The DFT code and BoltzTraP2 26.3.1", "known_error": "In our tests on 28 metals, its plasma frequencies missed the measured ones by 13% in the median and were mostly too high, most of all in the magnets Fe and FeSn, at 1.7 and 2.6 times the measured."}, "notes": ["BoltzTraP2 interpolated the bands from 312 irreducible k-points. The sums over the Fermi surface are at 300 K, without spin–orbit coupling. The plasma frequency is Drude's, unscreened. All electrons are taken to have one mean free path λ, which isn't calculated. Correlations that make electrons heavier are left out."], "structure": {"cell": {"a": 9.643, "b": 13.522, "c": 4.742}, "sites": [["Ba", "2a", 0, 0, 0], ["Ba", "4f", 0.25, 0.25, 0.5], ["Y", "2b", 0.5, 0, 0], ["Te", "4h", 0.276, 0, 0.5], ["Te", "4i", 0, 0.2654, 0]], "relaxed_in": "r²SCAN+rVV10", "starting_structure": "a calculated one from the Alexandria database"}, "values": {"plasma_frequency_eV": 2.87, "rms_fermi_velocity_1e5_m_per_s": 6.4, "resistivity_times_mean_free_path_1e-16_ohm_m2": 38.7, "lowest_plasma_frequency_eV": 2.74, "highest_plasma_frequency_eV": 3.01, "resistivity_times_mean_free_path_along_best_axis_1e-16_ohm_m2": 35.8, "resistivity_times_mean_free_path_along_worst_axis_1e-16_ohm_m2": 42.8}, "ground_state": {"method": "r²SCAN+rVV10", "program": "dft", "energy_above_hull_meV_per_atom": 52, "magnetic_order": "none"}, "notes_on_the_results": {"notes": ["The plasma frequency is 3.01 eV along c, 2.84 along a and 2.74 along b, with a root mean square of 2.87. On their own k-mesh, these sums have 0.30 states per eV and atom at the Fermi level.", "The resistivity times λ is 35.8 × 10⁻¹⁶ Ω m² along c, 38.0 along a and 42.8 along b, with a harmonic mean of 38.7."]}, "run_times": {"this_property": ["r²SCAN+rVV10 single point with band energies, 5 runs (8 atoms, 144 k-points): from 8 s (bands at 48 k-points) to 17 s (bands at 320 k-points) on 16 vCPUs (AMD EPYC), summing to 62 s.", "BoltzTraP2, band interpolation and Boltzmann transport, 3 runs (8 atoms, 2 bands): from 2 s (48 irreducible k-points) to 3 s (312 irreducible k-points) on 4 vCPUs (AMD EPYC), summing to 8 s.", "Together these used 17 vCPU-minutes."]}}